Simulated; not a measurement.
{"material": "amorphous Hf₉₅Al₅ oxynitride with 14% N", "nominal_atomic_percent": {"Al": 1.76, "Hf": 33.38, "N": 9.08, "O": 55.78}, "how_its_cells_were_made": "The learned potential PET-MAD-S 1.6 cooled 6 melts of about 100 atoms (starting temperature 4300 to 4500 K) at 95 to 98 K/ps, with its pressure corrected to DFT's, to 45% of their starting temperature, and then to 300 K in a few ps. VASP, in r²SCAN+rVV10 without spin, then relaxed each glass's atoms and volume at 0 K. Springs kept the hot anions from pairing. So fast a quench leaves more disorder than a real glass has, and the composition may really crystallise or unmix.", "cell": "Number 1 of 6. One cell's values scatter about the glass's.", "atoms_in_the_cell": {"Al": 1, "Hf": 34, "N": 9, "O": 56}, "structure": {"method": "A learned potential's quench, last relaxed in r²SCAN+rVV10 by our DFT code.", "cubic_cell_side_angstrom": 10.546, "positions_angstrom": {"Al": [[1.43, 3.38, 8.36]], "Hf": [[2.21, 8.73, 5.7], [9.55, 5.95, 1.42], [5.16, 5.83, 5.45], [6.58, 6.19, 2.37], [0.49, 6.82, 7.87], [6.38, 3.71, 0.04], [8.72, 1.48, 2.54], [9.94, 1.53, 10.16], [1.95, 6.31, 2.78], [6.24, 0.99, 5.02], [9.54, 8.97, 3.36], [2.1, 4.74, 5.87], [7.68, 8.79, 0.55], [4.31, 7.19, 8.07], [7.62, 3.76, 4.59], [7.73, 6.39, 8.87], [2.99, 1.39, 5.36], [2.43, 9.87, 8.68], [3.05, 1.67, 0.35], [0.4, 8.57, 0.21], [9.2, 9.86, 8.07], [8.99, 3.57, 7.76], [4.85, 3.3, 7.62], [9.8, 6.07, 4.81], [3.47, 4.96, 0.16], [4.36, 8.55, 0.41], [5.61, 0.24, 8.51], [0.97, 3.1, 2.94], [2.09, 9.94, 2.69], [4.24, 3.71, 2.95], [7.23, 8.2, 6.21], [4.83, 8.75, 3.82], [5.92, 0.84, 1.57], [9.97, 1.43, 5.6]], "N": [[6.24, 6.74, 7.22], [3.3, 10.08, 4.42], [0.16, 9.63, 1.85], [2.53, 4.44, 1.99], [0.89, 6.72, 5.93], [3.13, 8.0, 2.53], [4.43, 9.08, 8.79], [4.78, 2.53, 1.13], [5.15, 5.07, 1.39]], "O": [[6.23, 7.2, 4.32], [4.03, 10.43, 1.3], [8.78, 7.82, 4.96], [0.8, 4.83, 4.2], [8.27, 7.64, 2.14], [10.35, 1.88, 1.53], [5.01, 1.28, 6.71], [0.43, 8.84, 8.69], [7.42, 4.33, 8.8], [7.22, 9.83, 7.64], [2.48, 3.32, 9.85], [7.66, 2.15, 0.76], [0.29, 3.05, 6.75], [4.88, 4.49, 9.28], [2.21, 1.5, 2.17], [9.56, 5.5, 8.33], [6.97, 2.21, 3.32], [10.16, 10.22, 6.45], [5.77, 8.11, 1.88], [1.58, 5.12, 7.98], [6.48, 7.55, 9.98], [1.07, 1.33, 4.5], [9.15, 7.39, 10.31], [7.9, 2.12, 5.9], [8.9, 0.22, 4.19], [10.41, 3.27, 9.29], [0.95, 6.7, 0.8], [8.78, 7.82, 7.64], [5.9, 4.72, 3.8], [9.02, 1.43, 8.26], [3.87, 5.3, 6.92], [6.01, 3.99, 6.14], [7.88, 10.28, 1.93], [4.67, 2.05, 4.29], [9.15, 10.04, 10.14], [3.69, 0.91, 9.15], [3.66, 6.81, 9.99], [9.51, 2.82, 3.93], [8.74, 4.74, 5.97], [0.88, 9.05, 4.23], [6.03, 9.58, 5.48], [10.49, 6.93, 3.07], [7.69, 5.3, 0.7], [2.29, 10.49, 6.77], [10.44, 4.33, 1.75], [8.34, 5.3, 3.34], [3.41, 5.6, 4.32], [2.83, 2.92, 7.09], [5.77, 10.46, 3.3], [6.18, 10.18, 10.48], [1.17, 0.8, 9.73], [4.04, 7.75, 5.68], [2.33, 9.08, 0.07], [2.61, 3.24, 4.45], [2.4, 7.9, 7.71], [5.98, 2.2, 9.0]]}}, "density": {"method": "The volume that VASP's r²SCAN+rVV10 gave after the learned potential's quench.", "known_error": "It was 4% from the measured density (root mean square) in 45 oxide glasses and dense films.", "g_per_cm3": 10.1}, "thermal_conductivity": {"method": "Calculated by the harmonic theory of Allen and Feldman, in r²SCAN+rVV10 without spin, by our plane-wave PAW DFT code. That relaxed the cell's atoms again at its volume, to 0.003 eV/Å, and found its force constants by perturbation theory, at 500 eV and Γ. They were interpolated to 4×4×4 wavevectors, with the long-ranged forces of the Born charges. A mode's diffusivity sums its couplings to the others by the heat flux, and we gave that sum's delta function a Gaussian's standard deviation of 1.2 meV, which is four spacings of the lower half of the modes. The modes have Bose–Einstein statistics, and the structure is frozen at every temperature. Anharmonicity, the long free paths of sound waves, any electrons' heat and a film's interfaces are left out.", "known_error": "It usually reads low, and it failed its check on films. For about 55 bulk oxide glasses at room temperature, it gave a median 0.8 of the measured value, and 0.65 to 1.1 for eight in ten. About a quarter of those were measured as diffusivities, which we multiplied by our own heat capacities. For 19 oxide and nitride films the median was 0.8 too, but that range was 0.5 to 1.6, and it predicted the changes between one laboratory's films no better than assuming none. In–Zn and In–Ga–Zn oxides read 0.45 to 0.75, and no oxide of Hf or Zr could be checked. Other temperatures are nearly unchecked, and the cold values can be much lower still, as Si₃N₄'s was at 100 K.", "at_300_k_w_per_m_k": 0.915, "along_x_y_and_z_at_300_k_w_per_m_k": [0.889, 0.947, 0.908], "by_temperature_w_per_m_k": {"100 K": 0.436, "150 K": 0.609, "200 K": 0.744, "250 K": 0.843, "300 K": 0.915, "400 K": 1.0, "500 K": 1.05, "600 K": 1.08}}, "dielectric_response": {"method": "Perturbation theory in r²SCAN+rVV10 by our DFT code, on a shifted 2×2×2 mesh, with the ions' part from the harmonic modes at Γ. One soft mode can dominate that part in a cell.", "known_error": "These weren't themselves checked against measurements. In 356 oxide cells both constants were a median 2% above those of a method in VASP, whose static constant erred by about 25% against measured oxides. That one was 1.6 to 1.8 times too high for five of nine films with much La or Zr, and only 0.4 to 0.6 of the four highest measured constants, those of Nb₂O₅, SrTa₂O₆, LaLuO₃ and a bismuth borate.", "electronic_dielectric_constant": 5.05, "static_dielectric_constant": 25.9, "mean_born_charges_e": {"Al": 3.33, "Hf": 4.99, "N": -3.16, "O": -2.58}}, "run_times": ["r²SCAN+rVV10 relaxation, perturbation theory with a field and Allen–Feldman sums in our DFT code (100 atoms): 963 s on 16 vCPUs (AMD EPYC)."]}